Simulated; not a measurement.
{"formula": "Sc3PtSi3", "space_group": "Pnma", "property": "dilute substitutional solute", "of": {"solute": "Mo"}, "method": {"name": "r²SCAN supercell, relaxed in a fixed cell and corrected for its strain", "program": "dft", "known_error": "In pure non-magnetic metals, plain r²SCAN missed 22 measured heats of solution by 0.13 eV on average and up to 0.5, 32 changes of volume by 0.6 Å³ and up to 3.8, with transition metals' the worst, and 18 bindings with a vacancy by 0.07 eV and up to 0.2, and all three heats at saturation were 0.3 to 0.7 eV too high; no compound was checked."}, "notes": ["One atom of Mo took the place of one of Sc or Pt or Si in a supercell of 84 atoms that repeats every 10.2 Å, and the atoms were relaxed in the fixed cell. Each of seven unlike sites was calculated.", "An element's sites are numbered in the order in which the structure lists them.", "The values leave out spin–orbit coupling."], "caution": "The crystal's structure or ground state is in some doubt; see the notes after the results.", "structure": {"cell": {"a": 11.692, "b": 4.034, "c": 10.21}, "sites": [["Sc", "4c", 0.0213, 0.25, 0.1238], ["Sc", "4c", 0.0992, 0.25, 0.4198], ["Sc", "4c", 0.3009, 0.25, 0.1581], ["Pt", "4c", 0.1787, 0.25, 0.8864], ["Si", "4c", 0.0428, 0.25, 0.6892], ["Si", "4c", 0.3246, 0.25, 0.5162], ["Si", "4c", 0.3441, 0.25, 0.7468]], "relaxed_in": "r²SCAN", "starting_structure": "a calculated one from the Materials Project"}, "values": {"replaces": "Sc", "site": ["Sc", "4c", 0.0992, 0.25, 0.4198], "heat_of_solution_from_its_element_eV": -0.18, "chemical_potential_of_the_replaced_atom_for_that_heat_from_its_element_eV": -1.75, "replaces_at_saturation": "Pt", "heat_of_solution_at_saturation_eV": 0.68, "change_of_volume_Å3_per_solute_atom": -9.9}, "ground_state": {"method": "r²SCAN", "program": "dft", "energy_above_hull_meV_per_atom": 0, "magnetic_order": "none"}, "notes_on_the_results": {"notes": ["Its heat of solution on Sc2 is −0.18 eV, counted from bcc Mo (space group Im-3m), so dissolving it gives off heat. That is for the growth of the host that favours the solute most, with a chemical potential, counted from the element at 0 K, of −1.75 eV for Sc, in equilibrium with elemental Si and solid Sc₅Pt₄Si₆ (structure by analogy). The heat would be 0.02 eV on Sc1, 0.34 eV on Pt, 0.35 eV on Sc3, 1.85 eV on Si3, 1.98 eV on Si1 and 2.60 eV on Si2, in the growth that favours each. So those differences needn't be site preferences. The Mo prefers the site of Sc2 to that of Pt by 0.55 eV where the host is grown poorest in Sc, the site of Sc2 to that of Pt by 0.51 eV where it is poorest in Pt, and the site of Pt to that of Sc2 by 0.54 eV where it is poorest in Si. At saturation the heat on Pt is 0.68 eV, with chemical potentials, counted from the elements at 0 K, of −0.33 eV for Mo and −2.18 eV for Pt, in equilibrium with solid ScSi from the Materials Project, solid Sc₂Mo₃Si₄ from the Materials Project and solid Sc₅Si₃ from the Materials Project. The higher the heat at saturation, the less dissolves.", "With the Mo on Sc2, relaxing moves the nearest atoms: 6 Si by 0.09 Å inwards on average; 1 Sc by under 0.01 Å; 2 Pt by 0.04 Å outwards. The Mo ends 0.15 Å off the site, and as nearest neighbours has 6 Si at 2.68 to 2.82 Å, 6 Sc at 3.05 to 3.44 Å and 2 Pt at 3.45 Å. By the cell's stress and the host's bulk modulus, each atom of Mo would shrink the crystal by 9.9 Å³, or 58% of a mean atom's volume. For the fixed cell's strain, 0.02 eV has been taken off its energy there. The Mo has next to no moment.", "On Sc1 the Mo would change the volume by −8.1 Å³, has next to no moment, and has 7 Si at 2.69 to 2.81 Å, 2 Sc at 3.04 to 3.11 Å and 3 Pt at 3.09 to 3.22 Å. On Pt it would change the volume by +4.9 Å³, has next to no moment, and has 4 Si at 2.40 to 2.56 Å. On Sc3 it would change the volume by −8.5 Å³, has next to no moment, and has 6 Si at 2.68 to 2.80 Å, 3 Pt at 3.08 to 3.12 Å and 1 Sc at 3.18 Å. On Si3 it would change the volume by +6.7 Å³, has next to no moment, and has 2 Si at 2.45 Å, 1 Pt at 2.54 Å and 6 Sc at 2.71 to 2.90 Å.", "No site between the atoms was calculated. Each cell was relaxed again after the Mo had been pushed 0.3 Å off its place, so that no symmetry could hold it. That gained no more than 0.02 eV. A lower form may still have been missed. Zero-point motion and the entropy of vibrations are left out.", "The remaining notes are on the crystal's structure and ground state.", "Learned potentials relaxed some other structures of this formula and put them higher, and DFT didn't calculate them, so one may still be lower."]}, "run_times": {"this_property": ["Choice of a supercell: 3 s on 16 vCPUs (AMD EPYC).", "r²SCAN single point (28 atoms, 360 k-points): 95 s on 4 vCPUs (Intel Xeon 6975P-C).", "r²SCAN single point, 16 runs: from 24 s (28 atoms, 360 k-points) to 51 min (84 atoms, 120 k-points, spin-polarised) on 16 vCPUs, summing to 1.9 h.", "r²SCAN relaxation in a fixed cell, 22 runs (84 atoms, 3×3×3 k-mesh): from 63 s (4 steps) to 24 min (spin-polarised, 8 steps) on 16 vCPUs, summing to 77 min.", "Together these used 52 vCPU-hours.", "Its runs, timed or not, include those on the perfect crystal, but not any shared ones behind its elements' energies and its competing phases."]}}